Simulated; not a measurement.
{"formula": "C8H24Cl2N2O", "space_group": "C2/c", "property": "spin–orbit splittings at the band edges", "method": {"name": "r²SCAN with spin–orbit coupling", "program": "dft", "known_error": "In our tests on 11 semiconductors with no atom heavier than tellurium, r²SCAN's split-off energies were typically 5% under the measured ones (in Carrier and Wei, arXiv:cond-mat/0403409), while its gaps are usually too narrow, and its spin splittings have had only one test against measurement (Sakano et al., arXiv:1205.3005)."}, "notes": ["The bands, and so the gap, were made self-consistent with spin–orbit coupling, with no atom moved.", "The crystal has an inversion, which with time reversal keeps every level twofold, so no band's spins are split.", "Coordinates of k are in the reciprocal axes of the conventional cell.", "The remaining notes are on the crystal's structure and ground state.", "In a crystal of molecules, the gap in r²SCAN+rVV10 was typically 35 to 45% narrower than by G₀W₀ in our tests."], "values": {"r²SCAN_gap_without_the_coupling_eV": 6.04, "r²SCAN_gap_with_the_coupling_eV": 6.03, "valence_top_at": "near k = (0.17, 0.5, 0)", "conduction_bottom_at": "zone-boundary point k = (1, 0, 0)", "valence_spin_splitting_meV": 0, "valence_spin_splitting_coefficient_α_eV_Å": 0, "conduction_spin_splitting_meV": 0, "conduction_spin_splitting_coefficient_α_eV_Å": 0}, "structure": {"cell": {"a": 23.575, "b": 4.94, "c": 10.844, "beta": 101.74}, "sites": [["C", "8f", 0.1297, 0.1746, 0.193], ["C", "8f", 0.1529, 0.0815, 0.7624], ["C", "8f", 0.2046, 0.0247, 0.8685], ["C", "8f", 0.2273, 0.2794, 0.941], ["H", "8f", 0.0218, 0.3252, 0.8131], ["H", "8f", 0.0425, 0.0723, 0.1785], ["H", "8f", 0.0544, 0.306, 0.0719], ["H", "8f", 0.0687, -0.0225, 0.055], ["H", "8f", 0.1186, 0.1726, 0.8035], ["H", "8f", 0.1277, 0.3374, 0.2596], ["H", "8f", 0.156, 0.2402, 0.1264], ["H", "8f", 0.1639, 0.2298, 0.6959], ["H", "8f", 0.1911, 0.1214, 0.4331], ["H", "8f", 0.1907, 0.3894, 0.966], ["H", "8f", 0.2396, 0.0727, 0.3318], ["H", "8f", 0.2455, 0.4171, 0.8797], ["O", "4e", 0, 0.7979, 0.25], ["N", "8f", 0.0697, 0.1326, 0.1204], ["Cl", "8f", 0.0673, 0.3637, 0.4381]], "relaxed_in": "r²SCAN+rVV10", "starting_structure": "a measured one from the Crystallography Open Database"}, "ground_state": {"method": "r²SCAN+rVV10", "program": "dft", "energy_above_hull_meV_per_atom": 53, "magnetic_order": "none"}, "notes_on_the_results": {"notes": ["Without the coupling, neither edge is a threefold level that lies clear of the other bands, so no split-off energy is given.", "The remaining notes are on the crystal's structure and ground state.", "Its volume ends 7% smaller than in the measured structure from which it began. The calculation leaves out thermal and zero-point expansion."]}, "run_times": {"this_property": ["r²SCAN single point, 2 runs (74 atoms): 13 s (25 k-points) and 15 s (80 k-points) on 16 vCPUs (Intel Xeon).", "r²SCAN single point with band energies, 2 runs (74 atoms, 25 k-points): 23 s (bands at 50 k-points) and 25 s (bands at 37 k-points) on 16 vCPUs (Intel Xeon).", "r²SCAN+SOC single point with band energies (74 atoms, 25 k-points, with a search for the band edges over many further k-points): 35 s on 16 vCPUs (Intel Xeon).", "Together these used 30 vCPU-minutes."]}}